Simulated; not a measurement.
{"formula": "SiC", "crystal": "3C-SiC", "space_group": "F-43m", "property": "how much a point defect lowers the lattice thermal conductivity", "of": {"defect": "Y on Si's site", "site": "4a (0, 0, 0)", "charge": -1, "unpaired_electrons": 0, "guest's_distance_from_that_site_in_r²SCAN_Å": 0.01, "masses_amu": {"Y": 88.9, "Si": 28.1}, "1e20_per_cm3_as_percent_of_the_atoms": 0.1}, "series": ["Defects on Si's site in 3C-SiC, at a charge of −1, as scatterers of heat", "Y on Si's site in 3C-SiC, at each charge, as a scatterer of heat", "Y on Si's site in different crystals, at a charge of −1, as a scatterer of heat"], "method": {"programs": "VASP 6.6.1 for the forces, phono3py 4.13 for three-phonon scattering and the Boltzmann equation, FourPhonon 1.3 for four-phonon scattering, and our own scripts for the sum over the three lowest branches, isotope scattering (by Tamura's formula), relaxations, force constants and T-matrix", "steps": ["The defect's spin and starting structure were taken from a separate search of ours in VASP, among several structures. By that search's energies in r²SCAN, set against HSE06's band edges, this is its stable charge for Fermi levels from 1.14 to 2.23 eV above the valence-band top, in a gap of 2.23 eV.", "It was relaxed in r²SCAN in supercells of 64 and 216 sites, and from r²SCAN's structure in HSE06 and in PBEsol in 64, each at that method's own lattice constants, in a uniform background charge. Since one k-point can distort a defect in the small supercell, r²SCAN relaxed it there with 4 symmetric ones, and the force that one alone then leaves was taken out of the other two methods' relaxations. Its distances and stretching constants are given for the large supercell in r²SCAN, and for the small one in the other two.", "In each of those, force constants were calculated for the guest and its first neighbours, and for any far-moved or spin-bearing atoms and their neighbours, by moves of ±0.02 Å, with symmetry used for equivalent atoms. In r²SCAN's small supercell that was done for the nearest 17 atoms, out to about the second neighbours, and every method takes the outer ones' part from there. HSE06 and PBEsol take the change from the small supercell to the large one from r²SCAN. Further out, to about 8 Å, the change in the force constants comes from the defect's strain and the pure crystal's third-order constants.", "Each phonon's rate of scattering is the T-matrix's, which holds to all orders for one defect in an endless crystal (after Mingo and others, 2010). It's averaged over the defect's orientations, multiplied by the concentration, and added to the phonon's other rates. A rate that is given for a frequency is a weighted mean over the phonons within about 12% of it, each scaled to it as the fourth power (or within about 20% and as the square, for the pure crystal's). So near a sharp resonance it can be far from the rate at that very frequency. Mass and bonds interfere, so their separate parts don't add up to the whole. A resonance here is a frequency at which one scattering channel's phase shift rises through an odd multiple of π/2, where that channel scatters as strongly as it can. It may be sharp or very broad, and is counted only if the shift goes on by at least 0.1π before it falls back. The shifts are found with the crystal's spectrum smoothed over about 0.2% of its highest frequency, so a resonance that needs a sharper feature of that spectrum, such as a flat band's edge, isn't counted. In 200 tests on coarser grids of frequencies and wavevectors, 96% gave the same result within 3%. In the others the lowest resonance moved by up to 60%, or was found on only one grid.", "The pure crystal was relaxed in each method, at 0 K and with no thermal expansion. HSE06's was relaxed in r²SCAN with the hybrid's change in the forces and stress added, as found in a supercell of 64 atoms.", "Its harmonic force constants come from moving each atom by ±0.02 Å, in r²SCAN in a supercell of 216 atoms. HSE06's and PBEsol's are those, plus the method's own difference from r²SCAN in 64 atoms. Each supercell has one k-point, away from Γ, and a cutoff of 420 eV. The dipoles' long-range part has VASP's Born charges in PBEsol, and the electronic permittivity in r²SCAN from our DFT code. It's multiplied by 1.02 in HSE06 and 0.92 in PBEsol, as fitted to their distant force constants.", "Its third- and fourth-order constants were fitted to the forces in small, randomly shaken supercells, in r²SCAN and in PBEsol. HSE06 has no fit of its own. It takes r²SCAN's, with the third order multiplied by 1.02, the ratio of the two methods' cubic forces in one shaken supercell.", "The conductivity is the lattice's alone, with three-phonon, four-phonon and natural isotope scattering, and is a mean over directions unless one is named. Relaxation times were summed over a mesh of 29,791 wavevectors, except in the three lowest branches, which our own script summed over 6,000 distinct ones that crowd towards Γ. There the three- and four-phonon rates are interpolated, with the three-phonon ones near Γ calculated on meshes two and four times as fine. For longer waves than were calculated, both are taken to fall as the square of the frequency. What the full solution of the Boltzmann equation adds to the relaxation times' result was taken from a mesh of 9,261 wavevectors, and the tunnelling between branches was added."], "known_error": "This method missed our pass mark against measurements at 300 K. For 11 impurities that give few free carriers, r²SCAN's added thermal resistivity is typically off by a factor of 1.6, either way, where the mark was 1.5. The worst three are off by 2.5 to 3, and the conductivity itself typically by 22%. Of 21 pairs of their samples that differ clearly, 15 are in the right order. A twelfth impurity gave no result. It's much worse for dopants that give free carriers. For five in Si, 3C-SiC and GaN, the measured added resistivity is typically four times r²SCAN's, and can be far more, probably because the carriers' own scattering is left out. So these values aren't those of a crystal with that many free carriers. The change in the force constants is cut off beyond the nearest atoms, in every method alike. Against r²SCAN's own forces for a frozen sound wave, on ten dopants, that put the bonds' part of the scattering off by about 10% in the middle of the acoustic band, and by a typical factor of 1.5 (2.7 at worst) at the lowest frequencies tested, either way. Against published calculations of 12 defects, r²SCAN's added resistivity is within 40% for nine. For three shallow dopants it's about two to four times smaller than theirs, which we haven't explained."}, "results": {"r²SCAN": {"mean_conductivity_at_300_K_without_free_carriers_W_per_m_K": {"pure": 477, "1e17 per cm³": 472, "1e18 per cm³": 442, "1e19 per cm³": 347, "1e20 per cm³": 178, "1e21 per cm³": 52.4}, "defects_per_cm3_that_lower_it_by": {"a tenth": 1.6e+18, "half": 4.5e+19}, "with_1e20_defects_per_cm3": {"fall_at_300_K_percent": 63, "added_thermal_resistivity_at_300_K_m_K_per_kW": 3.5, "conductivity_at_300_K_with_part_of_the_scattering_W_per_m_K": {"the change of mass alone": 216, "the change of the bonds alone": 221}, "other_conductivities_W_per_m_K": {"at 200 K": {"pure": 921, "with_defects": 234}, "at 400 K": {"pure": 317, "with_defects": 145}, "at 600 K": {"pure": 190, "with_defects": 106}, "with boundaries that limit free paths to 20 nm, at 300 K": {"pure": 37.9, "with_defects": 30.1}, "with boundaries that limit free paths to 100 nm, at 300 K": {"pure": 115, "with_defects": 64.6}, "with boundaries that limit free paths to 1000 nm, at 300 K": {"pure": 282, "with_defects": 100}}, "below_which_half_of_the_heat_is_carried_by_relaxation_times_at_300_K": {"frequency_THz": {"pure": 5.7}, "free_path_nm": {"pure": 470}}, "mean_scattering_rates_of_phonons_at_300_K_per_ns": {"2 THz": {"by_the_defects": 1.2, "by_their_mass_alone": 0.37, "by_their_bonds_alone": 0.41, "in_the_pure_crystal": 1.9}, "3 THz": {"by_the_defects": 17, "by_their_mass_alone": 2.5, "by_their_bonds_alone": 2.5, "in_the_pure_crystal": 9.2}, "4 THz": {"by_the_defects": 540, "by_their_mass_alone": 14, "by_their_bonds_alone": 12, "in_the_pure_crystal": 8.1}, "6 THz": {"by_the_defects": 110, "by_their_mass_alone": 270, "by_their_bonds_alone": 260, "in_the_pure_crystal": 25}, "8 THz": {"by_the_defects": 100, "by_their_mass_alone": 100, "by_their_bonds_alone": 150, "in_the_pure_crystal": 28}, "12 THz": {"by_the_defects": 68, "by_their_mass_alone": 54, "by_their_bonds_alone": 43, "in_the_pure_crystal": 100}}}, "lowest_resonance": {"frequency_THz": 4.2}, "the_guest's_neighbours": [{"to": "4 C", "distance_Å": 2.21, "stretching_constant_eV_per_Å2": 12.2}], "Si's_neighbours_in_the_pure_crystal": [{"to": "4 C", "distance_Å": 1.89, "stretching_constant_eV_per_Å2": 10.0}], "principal_stiffnesses_against_moving_that_atom_alone_eV_per_Å2": {"Y": [22.2, 22.2, 22.2], "Si in the pure crystal": [26.3, 26.3, 26.3]}}, "HSE06": {"mean_conductivity_at_300_K_without_free_carriers_W_per_m_K": {"pure": 517, "1e17 per cm³": 511, "1e18 per cm³": 477, "1e19 per cm³": 369, "1e20 per cm³": 183, "1e21 per cm³": 52.6}, "defects_per_cm3_that_lower_it_by": {"a tenth": 1.5e+18, "half": 4e+19}, "with_1e20_defects_per_cm3": {"fall_at_300_K_percent": 65, "added_thermal_resistivity_at_300_K_m_K_per_kW": 3.5, "conductivity_at_300_K_with_part_of_the_scattering_W_per_m_K": {"the change of mass alone": 225, "the change of the bonds alone": 226}, "other_conductivities_W_per_m_K": {"at 200 K": {"pure": 986, "with_defects": 237}, "at 400 K": {"pure": 344, "with_defects": 150}, "at 600 K": {"pure": 207, "with_defects": 111}, "with boundaries that limit free paths to 20 nm, at 300 K": {"pure": 39.1, "with_defects": 31.0}, "with boundaries that limit free paths to 100 nm, at 300 K": {"pure": 121, "with_defects": 67.3}, "with boundaries that limit free paths to 1000 nm, at 300 K": {"pure": 305, "with_defects": 105}}, "below_which_half_of_the_heat_is_carried_by_relaxation_times_at_300_K": {"frequency_THz": {"pure": 5.8}, "free_path_nm": {"pure": 510}}, "mean_scattering_rates_of_phonons_at_300_K_per_ns": {"2 THz": {"by_the_defects": 1.3, "by_their_mass_alone": 0.37, "by_their_bonds_alone": 0.45, "in_the_pure_crystal": 1.9}, "3 THz": {"by_the_defects": 20, "by_their_mass_alone": 2.5, "by_their_bonds_alone": 2.9, "in_the_pure_crystal": 8.5}, "4 THz": {"by_the_defects": 650, "by_their_mass_alone": 13, "by_their_bonds_alone": 15, "in_the_pure_crystal": 7.4}, "6 THz": {"by_the_defects": 100, "by_their_mass_alone": 260, "by_their_bonds_alone": 300, "in_the_pure_crystal": 22}, "8 THz": {"by_the_defects": 110, "by_their_mass_alone": 100, "by_their_bonds_alone": 150, "in_the_pure_crystal": 28}, "12 THz": {"by_the_defects": 69, "by_their_mass_alone": 55, "by_their_bonds_alone": 43, "in_the_pure_crystal": 91}}}, "lowest_resonance": {"frequency_THz": 4.1}, "the_guest's_neighbours": [{"to": "4 C", "distance_Å": 2.19, "stretching_constant_eV_per_Å2": 13.1}], "Si's_neighbours_in_the_pure_crystal": [{"to": "4 C", "distance_Å": 1.88, "stretching_constant_eV_per_Å2": 10.5}], "principal_stiffnesses_against_moving_that_atom_alone_eV_per_Å2": {"Y": [22.4, 22.4, 22.4], "Si in the pure crystal": [27.0, 27.0, 27.0]}}, "PBEsol": {"mean_conductivity_at_300_K_without_free_carriers_W_per_m_K": {"pure": 463, "1e17 per cm³": 457, "1e18 per cm³": 427, "1e19 per cm³": 331, "1e20 per cm³": 168, "1e21 per cm³": 49.9}, "defects_per_cm3_that_lower_it_by": {"a tenth": 1.4e+18, "half": 4.2e+19}, "with_1e20_defects_per_cm3": {"fall_at_300_K_percent": 64, "added_thermal_resistivity_at_300_K_m_K_per_kW": 3.8, "conductivity_at_300_K_with_part_of_the_scattering_W_per_m_K": {"the change of mass alone": 205, "the change of the bonds alone": 210}, "other_conductivities_W_per_m_K": {"at 200 K": {"pure": 892, "with_defects": 223}, "at 400 K": {"pure": 306, "with_defects": 136}, "at 600 K": {"pure": 182, "with_defects": 99.1}, "with boundaries that limit free paths to 20 nm, at 300 K": {"pure": 37.5, "with_defects": 29.7}, "with boundaries that limit free paths to 100 nm, at 300 K": {"pure": 113, "with_defects": 63.7}, "with boundaries that limit free paths to 1000 nm, at 300 K": {"pure": 279, "with_defects": 98.6}}, "below_which_half_of_the_heat_is_carried_by_relaxation_times_at_300_K": {"frequency_THz": {"pure": 5.5}, "free_path_nm": {"pure": 510}}, "mean_scattering_rates_of_phonons_at_300_K_per_ns": {"2 THz": {"by_the_defects": 1.4, "by_their_mass_alone": 0.43, "by_their_bonds_alone": 0.47, "in_the_pure_crystal": 2.6}, "3 THz": {"by_the_defects": 24, "by_their_mass_alone": 3.1, "by_their_bonds_alone": 3.0, "in_the_pure_crystal": 8.7}, "4 THz": {"by_the_defects": 670, "by_their_mass_alone": 18, "by_their_bonds_alone": 16, "in_the_pure_crystal": 7.2}, "6 THz": {"by_the_defects": 97, "by_their_mass_alone": 270, "by_their_bonds_alone": 270, "in_the_pure_crystal": 25}, "8 THz": {"by_the_defects": 110, "by_their_mass_alone": 86, "by_their_bonds_alone": 130, "in_the_pure_crystal": 32}, "12 THz": {"by_the_defects": 70, "by_their_mass_alone": 56, "by_their_bonds_alone": 35, "in_the_pure_crystal": 100}}}, "lowest_resonance": {"frequency_THz": 4.0}, "the_guest's_neighbours": [{"to": "4 C", "distance_Å": 2.19, "stretching_constant_eV_per_Å2": 12.5}], "Si's_neighbours_in_the_pure_crystal": [{"to": "4 C", "distance_Å": 1.89, "stretching_constant_eV_per_Å2": 10.1}], "principal_stiffnesses_against_moving_that_atom_alone_eV_per_Å2": {"Y": [21.4, 21.4, 21.4], "Si in the pure crystal": [25.2, 25.2, 25.2]}}}, "agreement": "At 300 K, 1e20 of these defects per cm³ lower the mean conductivity by 63% in r²SCAN, 65% in HSE06 and 64% in PBEsol. So the methods agree closely on the added resistivity, whose largest value is 1.07 times the smallest. Beside that of the Si that it replaces, the guest's mean stiffness is 16% lower in r²SCAN, 17% lower in HSE06 and 15% lower in PBEsol. In every method the changes of mass and of the bonds scatter about equally. The lowest resonance is at 4.2 THz in r²SCAN, 4.1 THz in HSE06 and 4.0 THz in PBEsol.", "structure": {"host": {"cell_in_Å": {"r²SCAN": {"a": 4.354}, "HSE06": {"a": 4.344}, "PBEsol": {"a": 4.358}}, "sites_in_r²SCAN": [["Si", "4a", 0.0, 0.0, 0.0], ["C", "4c", 0.25, 0.25, 0.25]], "starting_structure": "a measured one from the Crystallography Open Database"}, "the_guest's_place_in_r²SCAN_as_fractions_of_the_cell": [0.001, 0.001, 0.999], "nearby_atoms_in_r²SCAN_in_Å_from_the_guest_with_x_along_a_and_y_in_the_plane_of_a_and_b": [["Y", 0.0, 0.0, 0.0], ["C", 1.27, 1.27, 1.28], ["C", -1.28, -1.28, 1.28], ["C", -1.28, 1.27, -1.27], ["C", 1.27, -1.28, -1.27], ["Si", 2.21, 2.21, 0.04], ["Si", -2.22, 0.03, -2.21], ["Si", -0.04, 2.21, -2.21], ["Si", 2.21, 0.03, 2.22], ["Si", 2.21, -2.22, -0.03], ["Si", 0.03, -2.22, -2.21], ["Si", 2.21, -0.04, -2.21], ["Si", -2.22, 2.21, -0.03], ["Si", 0.03, 2.21, 2.22], ["Si", -2.22, -2.22, 0.04], ["Si", -0.04, -2.22, 2.22], ["Si", -2.22, -0.04, 2.22]]}, "notes": {"on all the methods": ["These values are for this defect alone, spread at random, with no clusters or precipitates. The higher concentrations may be far more than the crystal can dissolve.", "A charged defect comes with free carriers or with other defects that balance its charge, and their own scattering is left out, as is any heat that carriers conduct. For a shallow dopant, the free carriers can scatter more than the dopant does.", "The charge's pull on the ions is included only within the supercell. In 16 tests in r²SCAN, carrying it on to 11 Å by Coulomb's law typically raised the added resistivity by about 10% (from −4 to +21%), so it's probably a little low here, unless other charges screen that pull. The rates at the lowest frequencies typically rose by half, and at most nearly threefold, while some others fell. In 56 more tests it moved the lowest resonance by over 10% in about a tenth, and at most by a factor of two.", "Spin–orbit coupling is left out.", "In r²SCAN, the added resistivity at 1e20 per cm³ changes by 6.4% without the finest mesh of wavevectors, by relaxation times, and by 2.9% if the second neighbours' own force constants come from the strain alone.", "In the small supercell, one k-point leaves a force of up to 0.31 eV/Å in r²SCAN on the structure that was relaxed with several. So the defect feels its periodic images strongly there, and the other methods' differences from r²SCAN are less sure.", "The pure crystal's own force constants and scattering rates were calculated once beforehand, in 93 core-hours, which the runs below leave out.", "VASP prints its BRMIX warning once in a charged cell's first, rough run, since that starts from neutral atoms' density. That one is harmless."]}, "run_times": ["r²SCAN relaxation in VASP, 2 runs (64 to 216 atoms): 285 to 529 s each on 32 vCPUs (AMD EPYC).", "r²SCAN relaxation in VASP (64 atoms): 44 s on 16 vCPUs (Intel Xeon).", "r²SCAN force constants in VASP (64 atoms): 582 s on 16 vCPUs (AMD EPYC).", "the change in the force constants, and the supercell's stability, 4 runs: 1 to 3 s each on 4 vCPUs (AMD EPYC).", "r²SCAN force constants in VASP, 2 runs (216 atoms): 767 to 1,050 s each on 32 vCPUs (AMD EPYC, Intel Xeon).", "the T-matrix, and the Boltzmann equation in phono3py, 3 runs: 264 to 399 s each on 16 vCPUs (AMD EPYC).", "the scattering's phase shifts, for any resonances, 3 runs: 116 to 127 s each on 16 vCPUs (AMD EPYC).", "HSE06 relaxation in VASP (64 atoms): 160 s on 16 vCPUs (AMD EPYC).", "HSE06 force constants in VASP (64 atoms): 557 s on 16 vCPUs (AMD EPYC).", "PBEsol relaxation in VASP (64 atoms): 36 s on 16 vCPUs (Intel Xeon).", "PBEsol force constants in VASP (64 atoms): 188 s on 16 vCPUs (AMD EPYC)."]}